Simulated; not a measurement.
{"step": "Ga–H → bare Ga + H in a nearby bond, in a cell of charge +1", "site": "a dangling bond on Ga, backed by three As", "place": "1.0 Å into the GaAs from interface 1, the upper (110) face of GaAs under HfO₂", "stack": "HfO₂ on GaAs(110)", "series": ["H that leaves one passivated site, to end in a nearby bond (at H103, a dangling bond on Ga, backed by three As) in a stack of HfO₂ on GaAs(110), by the charge", "the step X–H → bare X + H in a nearby bond, in a cell of charge +1 (X is the site's own atom), at the dangling bonds in a stack of HfO₂ on GaAs(110)"], "model": "The clean cell has 217 atoms and is 11.3 × 12.0 Å in the plane. It repeats 16 Å of GaAs and 11 Å of amorphous HfO₂, with no vacuum. The cell is a periodic stack of 16 Å of GaAs(110), at its own r²SCAN lattice in the plane, and 11 Å of amorphous HfO₂, of about 9.7 g/cm³. The channel's two faces have 10 As–Hf, 10 Ga–O, 2 Ga–H and 2 As–H bonds. The film has just enough oxygen to close every shell. The learned potentials NEP89 and PET-MAD melted the film and cooled it over about 160 ps, with restraints that kept the faces' chosen bonds, the layers and a small dipole, and kept it from crystallising. It was chosen from several such quenches for a clean gap and a weak field in the channel, in r²SCAN. r²SCAN made and undid 12 defects in it, to let it settle, and relaxed its atoms and its period. A real interface has many local structures, and this is only one model. Its faces' As was allowed to bond to the film's metal but not to O, which sets a large dipole. One As atom there is threefold. In HSE06 the film's bands, and probably its defects' levels with them, lie 1.1 eV lower against the channel than on a cation-terminated (001) face, and the barrier for electrons is 1.0 eV in place of 2.1.", "method": "Plane-wave PAW DFT in our DFT code, with waves that fade out about a cutoff of 510 eV and end at 561, the one k-point (¼, ¼, ¼) and 0.01 eV of Gaussian smearing. A model of springs sketched routes for this step, with its possible partners and the sides from which they meet. A learned potential followed those, and proposed 3 routes. The meta-GGA r²SCAN took a single point at each one's top, and relaxed the ends of the lowest 2, with all atoms free in a fixed lattice. It ran a climbing-image nudged elastic band of five inner images on 1 of them. The screened hybrid HSE06 then relaxed that route's ends and band again. The values in the double range-separated hybrid HISS are single points on HSE06's structures. A charge's periodic images are removed by this study's own solution of Komsa and Pasquarello's model for layered dielectrics. A band edge is the bulk's in the same functional, lined up by the potential in its layer. Every functional's start, top and end were solved with a search for lower electronic states. This is one step at one site of one model, and another mechanism can be lower. The energies have no vibrations, tunnelling or temperature.", "known_errors": "Against 10 measured activation energies of H₂'s reaction with dangling bonds and of the H's loss, with zero-point terms, HSE06 was 0.35 eV off on average (16% of their size). That missed our marks, but beat predicting no change between like cases. The others' mean misses were: HISS 0.36 eV (17%), r²SCAN 0.39 eV (18%). At the Si and Ge of a channel, its barriers counted from H₂ in the gas were on average 0.33 eV too low (21%), and its energies to free an H atom 0.48 eV too high (18%). Some of the measured barriers count from H₂ dissolved in the oxide, which could move that first error by 0.1 eV (6%) either way. Those are all in Si, SiGe, SiC or SiO₂, and no other material's, passivant's or step's energy was checked. This stack's HSE06 barrier for holes from GaAs into amorphous HfO₂, as a mean over its interfaces, is 0.92 eV (38%) over the median of 3 laboratories' measurements, which span 0.8 eV. This stack's HSE06 barrier for electrons from the valence edge of GaAs into amorphous HfO₂, as a mean over its interfaces, is 1.04 eV (32%) under one laboratory's measurement. In 162 cases drawn at random, a wider search from another seed found a top over 0.1 eV lower in r²SCAN for 11, by up to 1.05 eV (65% of its barrier). In 124 cases, VASP's r²SCAN barrier on the same structures differed by 0.01 eV on average (0.9%).", "notes": ["In HSE06 and r²SCAN H218 ends on As89 alone, and not midway in a bond.", "In HSE06, HISS and r²SCAN the start has a hole in the stack's own bands, or on atoms further from the site. Its energy then may depend on this thin cell, so no barrier or reaction energy uses it."], "conventions": "The reaction energy is the end's less the start's. Each is this route's own local minimum, with the reactants or the products side by side, and their lowest form can lie well under it. Atoms keep their numbers in the clean stack, but for added ones and the site's own H, which follow those, and z runs across the layers. Each near atom is given in one periodic image, so a bond may cross the cell's edge. An IAO charge is an atom's charge in our DFT code's intrinsic atomic orbitals. This thin cell's gap is wider than the bulk's, so it can hold a carrier on atoms that it would leave in a thick layer.", "bonds_in_HSE06": {"broken": ["As89–Ga94", "Ga96–H218"], "formed": ["As89–H218"]}, "reverse_barrier_eV": {"HSE06": 0.28, "HISS": 0.28, "r²SCAN": 0.25}, "eV over the neutral passivated site alone and a hole at the valence edge of GaAs": {"top": {"HSE06": 1.26, "HISS": 1.22, "r²SCAN": 1.45}, "end": {"HSE06": 0.98, "HISS": 0.94, "r²SCAN": 1.2}}, "paths": {"HSE06": {"distance_along_it_angstrom": [0.0, 0.59, 1.26, 1.9, 2.7, 3.61, 4.62], "uncorrected_energy_eV": [0.0, 0.16, 0.6, 0.8, 0.72, 0.74, 0.52], "lengths_angstrom": {"As89–Ga94": [2.45, 2.44, 2.46, 2.46, 2.47, 2.68, 2.98], "As89–H218": [3.29, 2.96, 2.44, 1.86, 1.55, 1.53, 1.54], "Ga94–H218": [4.14, 3.79, 3.4, 3.09, 2.85, 2.36, 2.02], "Ga96–H218": [1.56, 1.56, 1.57, 1.66, 1.97, 2.21, 2.85]}}, "r²SCAN": {"distance_along_it_angstrom": [0.0, 0.62, 1.37, 2.11, 2.87, 3.37, 4.57], "uncorrected_energy_eV": [0.0, 0.19, 0.8, 0.89, 0.9, 0.95, 0.7], "lengths_angstrom": {"As89–Ga94": [2.45, 2.44, 2.46, 2.47, 2.49, 2.6, 3.0], "As89–H218": [3.28, 2.91, 2.32, 1.67, 1.55, 1.53, 1.54], "Ga94–H218": [4.14, 3.75, 3.33, 3.01, 2.75, 2.49, 2.01], "Ga96–H218": [1.56, 1.55, 1.57, 1.76, 1.94, 2.1, 2.87]}}}, "hydrogen's_vibrations_in_r²SCAN": {"moving_atoms_with_all_others_held": ["H218"], "harmonic_modes_per_cm": {"start": [513, 589, 1910], "top": [335, 569, 1986], "end": [523, 813, 1981]}, "note": "The top's unstable mode needs atoms that are held here, so it isn't among these, and the top's zero-point term keeps a mode too many.", "zero_point_energy_to_add_eV": {"barrier": {"H": -0.008, "D": -0.005}, "reverse_barrier": {"H": -0.026, "D": -0.019}, "reaction_energy": {"H": 0.019, "D": 0.013}}}, "rates": {"about": "Estimates as (kT/h) exp(−barrier/kT), with any zero-point term above, and with no entropy or tunnelling. They are for atoms that already lie as at that end, so the supply of a reactant isn't in them. A barrier under 0.15 eV has none, nor has a path with no top between its ends, or an end that is held or that lies over a dip. The isotope ratio is from the harmonic partition functions of the modes above. An error of 0.1 eV is a factor of 18 at 125 °C, and of 6 at 400 °C.", "reverse at 125 °C": {"log10_per_second": {"HSE06": 9.7, "HISS": 9.7, "r²SCAN": 10.1}, "spread_in_decades": 0.4, "rate_over_that_with_D_for_every_moving_H": 1.1}, "reverse at 400 °C": {"log10_per_second": {"HSE06": 11.2, "HISS": 11.2, "r²SCAN": 11.5}, "spread_in_decades": 0.3, "rate_over_that_with_D_for_every_moving_H": 1.0}}, "electrons_in_HSE06": {"gap of GaAs, eV": 1.25, "start": {"iao_charges": {"H218": -0.13, "Ga96": 0.06, "As89": -0.29, "Ga94": 0.31}, "hirshfeld_spins": {"As70": 0.04, "As87": 0.03, "As54": 0.03, "As51": 0.03}}, "top": {"iao_charges": {"H218": -0.03, "Ga96": 0.15, "As89": -0.21, "Ga94": 0.31}, "hirshfeld_spins": {"As89": 0.28, "Ga96": 0.24, "H218": 0.06, "As86": 0.05}, "localised orbitals over the valence edge of GaAs": [{"eV": -0.21, "spin": "up", "filling": 1.0, "largest_shares": {"As89": 0.21, "Ga96": 0.15, "H218": 0.14, "As73": 0.06}}, {"eV": 0.79, "spin": "down", "filling": 0.0, "largest_shares": {"As89": 0.21, "Ga96": 0.17, "H218": 0.13, "As86": 0.05}}]}, "end": {"iao_charges": {"H218": 0.01, "Ga96": -0.04, "As89": -0.11, "Ga94": 0.42}, "hirshfeld_spins": {"Ga96": 0.45, "As86": 0.1, "As80": 0.08}, "localised orbitals over the valence edge of GaAs": [{"eV": 0.1, "spin": "up", "filling": 1.0, "largest_shares": {"Ga96": 0.38, "As86": 0.09, "As80": 0.08, "As89": 0.06}}, {"eV": 1.33, "spin": "down", "filling": 0.0, "largest_shares": {"Ga96": 0.31, "As86": 0.08, "As80": 0.06, "As89": 0.05}}]}}, "ends_in_HSE06": {"start": [{"atom": "H218", "bonds_angstrom": {"Ga96": 1.563}}, {"atom": "Ga96", "bonds_angstrom": {"H218": 1.563, "As86": 2.469, "As80": 2.475, "As89": 2.485}, "bond_angles_degrees": [106.6, 107.2, 107.7, 110.1, 112.3, 112.6]}, {"atom": "As89", "bonds_angstrom": {"Ga78": 2.38, "Ga94": 2.445, "Ga96": 2.485, "Hf154": 2.814}, "bond_angles_degrees": [69.3, 103.0, 104.0, 112.7, 114.4, 132.7]}, {"atom": "Ga94", "bonds_angstrom": {"O102": 1.885, "As79": 2.365, "As89": 2.445, "As87": 2.475}, "bond_angles_degrees": [86.0, 100.0, 103.4, 112.2, 120.4, 126.7]}], "end": [{"atom": "H218", "bonds_angstrom": {"As89": 1.54}}, {"atom": "Ga96", "bonds_angstrom": {"As86": 2.463, "As80": 2.49, "As89": 2.58}, "bond_angles_degrees": [102.2, 106.6, 115.4]}, {"atom": "As89", "bonds_angstrom": {"H218": 1.54, "Ga78": 2.444, "Ga96": 2.58, "Hf154": 2.863}, "bond_angles_degrees": [83.6, 87.4, 101.6, 114.9, 115.0, 129.9]}, {"atom": "Ga94", "bonds_angstrom": {"O102": 1.849, "As79": 2.338, "As87": 2.383}, "bond_angles_degrees": [106.7, 116.3, 134.5]}]}, "near_atoms_in_HSE06_angstrom": {"start": {"H218": [1.2, -0.85, 0.63], "Ga96": [0.24, -1.07, -0.58], "As89": [-1.25, 0.91, -0.69], "O102": [1.06, 2.37, 0.51], "O137": [-0.06, 1.21, 2.68], "Ga94": [0.28, 2.77, -1.16], "Hf154": [-1.05, 2.63, 1.53], "As80": [1.61, -1.07, -2.64], "As86": [-1.11, -3.13, -0.35], "Hf172": [1.81, 2.31, 2.3], "O151": [1.1, -3.01, 2.35], "Ga78": [-2.67, 0.89, -2.59], "O139": [-2.69, 1.46, 2.39], "O112": [3.24, -1.42, 2.12], "Ga84": [3.16, 0.81, -2.58], "As79": [1.87, 2.88, -2.9], "As95": [4.39, 0.89, -0.42], "O135": [0.43, 3.91, 2.38], "Hf202": [1.99, -1.74, 3.84], "As64": [-1.22, 0.91, -4.62], "As87": [-1.05, 4.77, -0.55], "Hf179": [2.9, -3.68, 1.65], "Ga91": [0.29, -5.16, -0.55], "Ga67": [0.27, 2.88, -4.75], "Ga76": [-2.5, 4.84, -2.5], "H101": [3.57, 5.13, 0.2], "Ga82": [3.09, 4.99, -2.83]}, "top, those over 0.1 Å from the start": {"H218": [0.0, 0.0, 0.0], "Ga96": [0.34, -1.42, -0.78], "As89": [-1.35, 1.08, -0.68], "As80": [1.7, -1.1, -2.73], "As86": [-1.15, -3.24, -0.36], "Ga78": [-2.69, 0.84, -2.7]}, "end, those over 0.1 Å from the start": {"H218": [-0.12, 1.36, -1.61], "Ga96": [0.31, -1.24, -0.52], "Ga94": [0.52, 3.21, -1.08], "As87": [-1.13, 4.82, -0.5]}}, "run_times": ["r²SCAN relaxation in our DFT code (217 atoms): 143 s on 16 vCPUs (AMD EPYC).", "r²SCAN single point with a search for lower states in our DFT code, 4 runs (217 atoms): 215 to 1,276 s each on 32 vCPUs (AMD EPYC, Intel Xeon).", "sketches of the reaction's routes from a model of springs: 6 s on 2 vCPUs (AMD EPYC).", "searches for saddles and their ends with a learned potential, and not DFT (217 atoms): 13 s on one shared H100.", "r²SCAN single point in our DFT code, 3 runs (217 atoms): 82 to 161 s each on 32 vCPUs (AMD EPYC, AMD EPYC 9755).", "r²SCAN relaxation of a reaction's end in our DFT code, 4 runs (217 atoms): 148 to 961 s each on 32 vCPUs (AMD EPYC, Intel Xeon).", "r²SCAN elastic band in our DFT code (217 atoms): 3,601 s on 32 vCPUs (Intel Xeon).", "HSE06 relaxation in our DFT code (217 atoms): 416 s on 32 vCPUs (AMD EPYC).", "HSE06 single point with a search for lower states in our DFT code, 4 runs (217 atoms): 66 to 86 s each on one H100.", "HSE06 relaxation of a reaction's end in our DFT code, 2 runs (217 atoms): 33 to 34 s each on one H100.", "HSE06 elastic band in our DFT code (217 atoms): 423 s on one H100.", "HISS single point with a search for lower states in our DFT code, 3 runs (217 atoms): 83 to 102 s each on one H100.", "HISS single point with a search for lower states in our DFT code (217 atoms): 97 s on one H200.", "r²SCAN displacements of hydrogen in our DFT code, 3 runs (217 atoms): 406 to 514 s each on 32 vCPUs (AMD EPYC, Intel Xeon)."]}